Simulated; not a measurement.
{"formula": "La2MgSi2", "space_group": "P4/mbm", "property": "plasma frequency and Fermi velocity", "method": {"name": "r²SCAN", "program": "The DFT code and BoltzTraP2 26.3.1", "known_error": "In our tests on 28 metals, its plasma frequencies missed the measured ones by 13% in the median and were mostly too high, most of all in the magnets Fe and FeSn, at 1.7 and 2.6 times the measured."}, "notes": ["BoltzTraP2 interpolated the bands from 550 irreducible k-points. The sums over the Fermi surface are at 300 K, without spin–orbit coupling. The plasma frequency is Drude's, unscreened. All electrons are taken to have one mean free path λ, which isn't calculated. Correlations that make electrons heavier are left out."], "values": {"plasma_frequency_eV": 2.37, "rms_fermi_velocity_1e5_m_per_s": 3.85, "resistivity_times_mean_free_path_1e-16_ohm_m2": 35.4, "lowest_plasma_frequency_eV": 2.29, "highest_plasma_frequency_eV": 2.51, "resistivity_times_mean_free_path_along_best_axis_1e-16_ohm_m2": 31.4, "resistivity_times_mean_free_path_along_worst_axis_1e-16_ohm_m2": 37.8}, "structure": {"cell": {"a": 7.533, "c": 4.499}, "sites": [["La", "4g", 0.1802, 0.6802, 0], ["Mg", "2b", 0, 0, 0.5], ["Si", "4h", 0.3874, 0.8874, 0.5]], "relaxed_in": "r²SCAN", "starting_structure": "a calculated one from the Materials Project"}, "ground_state": {"method": "r²SCAN", "program": "dft", "energy_above_hull_meV_per_atom": 0, "magnetic_order": "none"}, "notes_on_the_results": {"notes": ["The plasma frequency is 2.29 eV in the ab plane and 2.51 along c, with a root mean square of 2.37. On their own k-mesh, these sums have 0.37 states per eV and atom at the Fermi level.", "The resistivity times λ is 37.8 × 10⁻¹⁶ Ω m² in the ab plane and 31.4 along c, with a harmonic mean of 35.4."]}, "run_times": {"this_property": ["r²SCAN single point with band energies (10 atoms, 180 k-points, bands at 42 k-points): 18 s on 4 vCPUs (AMD EPYC).", "r²SCAN single point with band energies, 6 runs (10 atoms, 180 k-points): from 11 s (bands at 96 k-points) to 21 s (bands at 550 k-points) on 16 vCPUs (AMD EPYC), summing to 91 s.", "BoltzTraP2, band interpolation and Boltzmann transport, 4 runs (10 atoms): from 3 s (6 bands, 42 irreducible k-points) to 4 s (7 bands, 550 irreducible k-points) on 4 vCPUs (Intel Xeon), summing to 14 s.", "Together these used 26 vCPU-minutes."]}}